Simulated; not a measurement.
{"formula": "CsSbF4", "space_group": "Pbam", "property": "orbital make-up of the electronic states", "method": {"name": "r²SCAN, with Löwdin's projections of the states", "program": "our DFT code", "known_error": "In our tests on 61 crystals, our DFT code and VASP agreed within 0.05 eV on a centre and 1 point on a share nine times in ten, but another choice of orbitals often changes a share by 10 to 60% of itself, and typically moves a centre by 0.1 eV, or by 0.3 for an early metal's d and 0.7 for a metal's p."}, "notes": ["Our DFT code projects the states on free atoms' orbitals, made orthogonal by Löwdin's method, and our own script averages over energy, so counts and shares are approximate.", "A shell's centre is the mean energy of the middle 80% of its filled states, over all its element's atoms, and its marks are the means around their 10% and 90% points. Its count includes its share of the bonds, so a formally empty shell has one too.", "What a shell has below the lowest energy that is counted, as in the 2s bands of N, O and F, is left out, so its count can be short.", "Energies are from the valence-band top, and states are counted down to −12 eV, or −17 for Cs 5p and Sb 5s. A shell may have gaps between its marks, so its centre is a mean and needn't be a level. Weight in a distant band can pull a mark far out, and the centre too.", "The shares of the highest filled and the lowest empty state are means over any states that are degenerate with them. Those within 0.3 eV can differ, since a flatter band nearby can outweigh that state.", "The rest of the states lies in shells that aren't named, such as most elements' outer s, or in no orbital, as between the atoms. Most metals' empty p shells aren't projected on, so their neighbours' counts and shares take in part of that weight.", "The empty d shell of Cs isn't projected on, so the other atoms' shares take in part of that weight.", "These states are calculated without spin–orbit coupling, which would split Cs 5p and Sb 5p.", "The remaining notes are on the crystal's structure and ground state.", "The gap of a halide in r²SCAN is typically 25 to 35% too narrow, by our tests."], "structure": {"cell": {"a": 9.619, "b": 15.702, "c": 6.342}, "sites": [["Cs", "4g", 0.0914, 0.1155, 0], ["Cs", "4h", 0.1384, 0.7624, 0.5], ["Sb", "4g", 0.0292, 0.3712, 0], ["Sb", "4h", 0.2129, 0.499, 0.5], ["F", "4g", 0.112, 0.7182, 0], ["F", "4h", 0.1627, 0.0966, 0.5], ["F", "8i", 0.1106, 0.2949, 0.2236], ["F", "8i", 0.1237, 0.5857, 0.2442], ["F", "8i", 0.1596, 0.9524, 0.2796]], "relaxed_in": "r²SCAN", "starting_structure": "a measured one from the Crystallography Open Database"}, "values": {"filled_shells": {"Cs 5p": {"electrons_per_atom": 6.0, "centre_eV": -5.86, "lower_mark_eV": -6.2, "upper_mark_eV": -4.4}, "Sb 5s": {"electrons_per_atom": 1.6, "centre_eV": -5.07, "lower_mark_eV": -8.5, "upper_mark_eV": -0.1}, "Sb 5p": {"electrons_per_atom": 1.2, "centre_eV": -3.56, "lower_mark_eV": -5.4, "upper_mark_eV": -0.2}, "F 2p": {"electrons_per_atom": 5.7, "centre_eV": -3.14, "lower_mark_eV": -5.4, "upper_mark_eV": -2.0}}, "shares_within_0.3_eV_of_the_valence_band_top_percent": {"F 2p": 48, "Sb 5s": 32, "Sb 5p": 18, "the rest": 3}, "shares_within_0.3_eV_of_the_conduction_band_bottom_percent": {"Sb 5p": 69, "F 2p": 13, "Sb 5s": 1, "the rest": 17}, "shares_of_the_highest_filled_state_percent": {"F 2p": 45, "Sb 5s": 32, "Sb 5p": 21, "the rest": 2}, "shares_of_the_lowest_empty_state_percent": {"Sb 5p": 74, "F 2p": 14, "the rest": 12}}, "ground_state": {"method": "r²SCAN", "program": "our DFT code", "energy_above_hull_meV_per_atom": 0, "magnetic_order": "none"}, "notes_on_the_results": {"notes": ["The highest energy at which Cs 5p holds most of the states is −5.58 eV, and the next band begins 0.40 eV above that."]}, "run_times": {"this_property": ["Our DFT code, r²SCAN single point with density of states (48 atoms, 36 k-points, 216-point k-mesh for the density of states): 2.5 min on 16 vCPUs (AMD EPYC)."]}}